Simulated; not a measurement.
{"formula": "Co0.5Rh1.5MnGe", "space_group": "Fm-3m", "property": "random alloy", "of": {"alloy": "(Co1-xRhx)2MnGe", "x": 0.75}, "method": {"name": "r²SCAN on a special quasirandom cell of 64 atoms, at 0 K and without the entropy of mixing", "program": "The DFT code, and icet 4.0 for the arrangement", "known_error": "We have no test on such alloys, and in our tests on eight alloys of two metals, the mixing energy missed the measured or fitted one by 17 meV per atom on average, and by 48 in Cu–Au."}, "notes": ["In our tests on metals, r²SCAN made strong magnets' moments 14% too large on average, and gave moments to many that have no magnetic order, which can also shift a mixing energy.", "Spin–orbit coupling is left out, though it is strong on Rh, and can change or remove the moments, and with them the order and any gap.", "The distances are means over each shared site's 8 nearest atoms.", "r²SCAN puts the magnetic metals Cr, Fe and Co too low in energy beside many of their compounds, so one that has been made can seem unstable, most of all where that element is among its competing phases. In our tests, the formation energies of CoSb, Co₂P, Zr₂Co, HfCo₂, FeGe, FeSi and Cr₃Si lay about 0.1 to 0.2 eV per atom above measured ones, but those of Pt's alloys with Cr or Fe (CrPt₃, FePt, FePt₃ and Fe₃Pt) lay about as far below."], "values": {"mixing_energy_meV_per_atom": -0.1, "interaction_parameter_eV_per_shared_site": -0.002, "formation_energy_eV_per_atom": -0.507, "net_spin_moment_μB_per_atom": 1.26, "mean_sizes_of_spin_moments_in_atomic_spheres_μB": {"Co": 1.48, "Rh": 0.42, "Mn": 3.69}, "density_g_per_cm3": 9.74, "volume_Å3_per_atom": 13.27, "volume_above_vegards_law_percent": 0.9, "mean_nearest_neighbour_distances_Å": {"Co–Mn": 2.54, "Co–Ge": 2.55, "Rh–Mn": 2.6, "Rh–Ge": 2.6}}, "structure": {"cell": {"a": 5.966}, "sites": [[{"Co": 0.25, "Rh": 0.75}, "8c", 0.25, 0.25, 0.25], ["Mn", "4a", 0, 0, 0], ["Ge", "4b", 0.5, 0.5, 0.5]], "relaxed_in": "r²SCAN", "starting_structure": "one between the relaxed Co2MnGe and Rh2MnGe, both begun in the structure of Co2MnGe, which is a calculated one from the Materials Project"}, "ground_state": {"method": "r²SCAN", "program": "dft", "energy_above_hull_meV_per_atom": 6}, "notes_on_the_results": {"notes": ["By a learned potential, Rh2MnGe would distort in this structure and gain 9 meV per atom. Its energy and volume leave that out, while the alloy's cell was free to distort, so the mixing energy may be too low, and the departure from Vegard's law may be the distortion's.", "Among measured and predicted phases the hull is of Rh2MnGe (Fm-3m) and MnCoRhGe (P4/nmm), and lies 6 meV per atom below the end members in this structure, from which the mixing energy is taken.", "The mixing energy takes the end members on the cell's own k-points, and would be 0.2 meV per atom with them on their usual meshes. In our tests on small cells of metals, the k-points left errors of up to 4 meV per atom in the mixing energy.", "The cell's spins were started in the ferromagnetic order that was found for Rh2MnGe, but any on Co as they lie in Co2MnGe. No other start was tried, so a lower state may exist, and a real alloy's spins may be disordered. The mixing energy is taken from each end member's own lowest state, which for Co2MnGe is ferromagnetic.", "The structure is the supercell's average, in Co2MnGe's symmetry, and the atoms lie up to 0.12 Å from its sites. A learned potential took the relaxation's first steps, and DFT finished it.", "The formation energy is relative to ferromagnetic fcc Co (lower in r²SCAN than its usual form), fcc Rh, antiferromagnetic δ-Mn (lower in r²SCAN than its usual form) and diamond Ge."]}, "run_times": {"this_property": ["r²SCAN single point, 7 runs (spin-polarised): from 5 s (4 atoms, 6×6×6 k-mesh) to 22 s (8 atoms, 512 k-points, light settings) on 4 vCPUs, summing to 79 s.", "r²SCAN relaxation, 2 runs (spin-polarised): 7 s (4 atoms, 9×9×9 k-mesh, 5 steps) and 19 s (8 atoms, 392 k-points, 8 steps) on 4 vCPUs (AMD EPYC).", "r²SCAN relaxation, 2 runs (spin-polarised): 7 s (8 atoms, 500 k-points, 5 steps) and 8 s (4 atoms, 17×17×17 k-mesh, 4 steps) on 16 vCPUs (AMD EPYC).", "r²SCAN single point, 3 runs (spin-polarised, light settings): from 15 s (4 atoms, 1,024 k-points) to 3.6 min (8 atoms, 512 k-points) on 4 vCPUs (Intel Xeon), summing to 4.5 min.", "r²SCAN single point with band energies (4 atoms, 17×17×17 k-mesh, bands at 145 k-points, spin-polarised): 3 s on one H100 GPU.", "r²SCAN single point with band energies (4 atoms, 17×17×17 k-mesh, bands at 5 k-points, spin-polarised): 8 s on 4 vCPUs (AMD EPYC 9R45).", "The learned potential PET-OMat, first guess at the structure, which DFT may not use (4 atoms): 11 s on 4 vCPUs (AMD EPYC).", "r²SCAN single point, 9 runs (spin-polarised): from 5 s (4 atoms, 1,024 k-points, light settings) to 20 s (8 atoms, 810 k-points) on 4 vCPUs (AMD EPYC), summing to 82 s.", "r²SCAN single point, 3 runs (spin-polarised): from 7 s (16 atoms, 256 k-points, light settings) to 8.1 min (64 atoms, 5×5×5 k-mesh) on 16 vCPUs (AMD EPYC), summing to 8.4 min.", "r²SCAN relaxation (4 atoms, 9×9×9 k-mesh, spin-polarised, 4 steps): 8 s on 4 vCPUs (AMD EPYC).", "r²SCAN relaxation, 4 runs (spin-polarised): from 8 s (8 atoms, 384 k-points, 5 steps) to 9.3 min (64 atoms, 4×4×4 k-mesh, 4 steps) on 16 vCPUs (AMD EPYC), summing to 9.8 min.", "r²SCAN single point with band energies (4 atoms, 16×16×16 k-mesh, bands at 132 k-points, spin-polarised): 15 s on 4 vCPUs (AMD EPYC).", "The learned potential PET-OMat, relaxations of the shaken end members, with the choice of their supercell (64 atoms): 51 s on 4 vCPUs (AMD EPYC).", "icet and the learned potential PET-OMat, search for a special quasirandom structure, and its relaxation to start DFT from (64 atoms): 21 s on 4 vCPUs (AMD EPYC).", "Together these used 5.6 vCPU-hours and 3 s of an H100.", "Its runs, timed or not, include those on its pure end members."]}}